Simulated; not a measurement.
{"formula": "SnSbAsSe", "space_group": "R3m", "property": "electric field gradients and quadrupole couplings", "method": {"name": "r²SCAN+rVV10", "program": "dft", "known_error": "In our tests on 74 crystals, 83 quadrupole couplings of various elements lay typically 10% from the measured ones, and within 25% four times in five, though small ones can be far off."}, "notes": ["The gradients are for atoms at rest. Vzz is the tensor's principal value of largest size. A coupling is the size of eQVzz/h, for the isotope's tabulated quadrupole moment Q (Stone, IAEA, INDC(NDS)-0833, 2021).", "Spin–orbit coupling is left out, which can move the gradients at and beside Sn and Sb. In our tests it moved some heavy elements' by next to nothing, and Bi's in Bi₂Se₃ by over half.", "The remaining notes are on the crystal's structure and ground state.", "Without spin–orbit coupling, a narrow gap in r²SCAN+rVV10 of a compound of Sb, Te, Hg or Tl can be too wide as well as too narrow."], "values": {"sites": {"Sn": {"Vzz_1e21_V_per_m2": -15.5, "asymmetry": 0.0}, "Sb": {"Vzz_1e21_V_per_m2": -18.4, "asymmetry": 0.0, "isotope": "121Sb", "quadrupole_coupling_size_MHz": 242, "highest_NQR_line_MHz": 72.5}, "As": {"Vzz_1e21_V_per_m2": -5.59, "asymmetry": 0.0, "Vzz_axis": "along c", "isotope": "75As", "quadrupole_coupling_size_MHz": 42.1, "highest_NQR_line_MHz": 21.0}, "Se": {"Vzz_1e21_V_per_m2": -1.93, "asymmetry": 0.0}}}, "structure": {"cell": {"a": 3.832, "c": 33.414}, "sites": [["Sn", "3a", 0, 0, 0], ["Sb", "3a", 0, 0, 0.4992], ["As", "3a", 0, 0, 0.1212], ["Se", "3a", 0, 0, 0.6198]], "relaxed_in": "r²SCAN+rVV10", "starting_structure": "a calculated one from the Alexandria database"}, "ground_state": {"method": "r²SCAN+rVV10", "program": "dft", "energy_above_hull_meV_per_atom": 124, "magnetic_order": "none"}, "notes_on_the_results": {"notes": ["By Löwdin's projections, As's p orbital along the axis of Vzz holds 1.22 electrons, and the two across it 1.07 each on average. These counts move charge from anions to cations, so they compare only between sites with like neighbours, and to about 0.03 electron. In our tests an imbalance of under 0.2 electron followed the gradient poorly."]}, "run_times": {"this_property": ["r²SCAN+rVV10 single point with electric field gradients (4 atoms, 338 k-points): 10 s on 4 vCPUs (AMD EPYC).", "r²SCAN+rVV10 single point (4 atoms, 338 k-points): 14 s on 4 vCPUs (AMD EPYC).", "Together these used 96 vCPU-seconds."]}}